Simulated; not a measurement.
{"formula": "La2Hf2O7", "space_group": "Fd-3m", "property": "point defect", "of": {"defect": "Hf on La's site"}, "method": {"name": "r²SCAN supercell at one k-point, searched from several starting structures in PBEsol, relaxed in VASP, given its energies by single points in our DFT code, corrected for its size, and set against HSE06's band edges", "program": "VASP 6.6.1 for the supercells' structures, with our DFT code for their energies, our DFT code for the band edges and the permittivity, and pydefect 0.10.1 for the correction", "known_error": "This sort of defect wasn't checked systematically, but donors' levels deeper than 0.1 eV were 0.4 eV from measured ones on average, and anion vacancies' 0.6 eV; formation energies were 0.5 eV off for Schottky and Frenkel pairs, nearly all in halides, and a like calculation of neutral oxygen vacancies was 0.8 eV off. All those tests but the oxygen vacancies' had VASP's energies for the supercells, and not our DFT code's. The cells weren't relaxed again in our DFT code, which would usually change the energies only slightly. A capture's relaxation and emission peak are more sensitive to that."}, "notes": ["The remaining notes are on the crystal's structure and ground state.", "The gap in r²SCAN is typically 20 to 30% too narrow, by our tests."], "caution": "Some of these results are doubtful; see the notes after them.", "values": {"host_band_gap_eV": 5.98, "stable_charges": [1, 0, -2, -3], "transition_levels": [{"charges": "+1/0", "above_valence_band_eV": 4.79, "below_conduction_band_eV": 1.2}, {"charges": "0/-2", "above_valence_band_eV": 4.9, "below_conduction_band_eV": 1.08}, {"charges": "-2/-3", "above_valence_band_eV": 5.37, "below_conduction_band_eV": 0.61}], "formation_energy_with_fermi_level_at_valence_band_top_eV": {"+1": -3.44, "0": 1.34, "-1": 6.44, "-2": 11.14, "-3": 16.51}, "formation_energy_with_fermi_level_in_mid_gap_eV": -0.45, "growth_for_these_energies": {"favours_the_defect": "most", "chemical_potentials_from_elements_at_0_K_eV": {"Hf": -0.06, "La": -1.25}, "in_equilibrium_with": ["solid HfO₂ from the Materials Project", "solid Hf₆O (structure by analogy)"]}, "opposite_growth": {"chemical_potentials_from_elements_at_0_K_eV": {"Hf": -9.76, "La": -7.56}, "in_equilibrium_with": ["O₂ gas at 1000 K and 1 bar", "solid La₂O₃ from the Materials Project"], "adds_to_formation_energy_eV": 3.39}, "unpaired_electrons": {"+1": 0, "0": 1, "-2": 1, "-3": 0}, "capture_of_a_carrier": {"charge_before": -2, "captures": "hole", "zero_phonon_line_eV": 4.7, "relaxation_energy_eV": 1.23, "mean_phonon_energy_meV": 45, "huang_rhys_factor": null, "classical_barrier_to_nonradiative_capture_eV": 2.45, "emission_peak_if_radiative_eV": 3.47, "emission_width_at_300_K_eV": 0.66}}, "structure": {"origin_choice": 2, "cell": {"a": 10.773}, "sites": [["La", "16c", 0, 0, 0], ["Hf", "16d", 0.5, 0.5, 0.5], ["O", "8a", 0.125, 0.125, 0.125], ["O", "48f", 0.42, 0.125, 0.125]], "relaxed_in": "r²SCAN", "starting_structure": "a calculated one from the Materials Project"}, "ground_state": {"method": "r²SCAN", "program": "our DFT code", "energy_above_hull_meV_per_atom": 0, "magnetic_order": "none"}, "notes_on_the_results": {"notes": ["Charges from +1 to −3 were calculated, in a supercell of 88 atoms whose images lie 10.8 Å apart. There, at one mean-value k-point, away from Γ, VASP relaxed 20 defect structures with PBEsol, and then, with r²SCAN, the best at each charge that the defect held. A relaxation stops, often at its first step in the second functional, once it is predicted to gain under 4 meV more in the first or 8 meV in the second, and that gain is counted. One that runs out of steps may have up to 50 meV left. The size correction (after Kumagai and Oba) uses a static permittivity of 27.", "Aligned by the mean electrostatic potential, HSE06's valence-band top lies 0.73 eV below r²SCAN's, and its conduction-band bottom 0.39 eV above r²SCAN's, whose gap is 4.86 eV with the supercell's settings. These values leave out spin–orbit coupling, which narrows the ground state's gap by 0.06 eV. Unless it is said below, a deep level stays put while those edges move, so its depth changes by that edge's shift.", "The formation energies and levels are from single points in our DFT code with r²SCAN, at the same k-point, on the structures that VASP relaxed: the perfect cell's and the defect's at charges of +1, 0, −1, −2 and −3. The elements' energies are our DFT code's too, as the chemical potentials are. The structures, the spins, the orbitals that decide which states count and the relaxation that follows a capture are VASP's. So are r²SCAN's own gap and band edges above, and the energy by which the perfect crystal traps a carrier, which therefore compares only roughly with the energies here.", "The level (0/−2) takes more than one electron at once (negative U), and there the charge −1 lies 0.20 eV higher.", "At a charge of +1, it has 5 O at 2.00 to 2.12 Å, where La had 8 O at 2.33 to 2.64 Å (of which 3 O are now 3.25 to 3.58 Å away), and lies 0.7 Å off the site. At a charge of 0, with one unpaired electron and 81% of the atoms' spin on three La, it has 5 O at 1.94 to 2.12 Å, where La had 8 O at 2.33 to 2.64 Å (of which 3 O are now 3.31 to 3.63 Å away), and lies 0.8 Å off the site. At a charge of −2, with one unpaired electron and 77% of the atoms' spin on three La, it has 5 O at 1.98 to 2.12 Å, where La had 8 O at 2.33 to 2.64 Å (of which 3 O are now 3.12 to 3.58 Å away), and lies 0.7 Å off the site. At a charge of −3, it has 5 O at 1.96 to 2.12 Å, where La had 8 O at 2.33 to 2.64 Å (of which 3 O are now 3.15 to 3.66 Å away), and lies 0.7 Å off the site.", "At a charge of −2 the defect can capture a hole from the valence-band top, which frees 4.70 eV. The atoms then move, and give 1.23 eV to phonons, so the emission peaks at 3.47 eV. Of that relaxation, 0.22 eV is the correction for the cell's size, mostly for the ions' polarisation beyond it. The motion and its forces are only those within the cell. By the forces that set off that motion, the phonons' mean energy is 45 meV, and so the Huang–Rhys factor is 27. That makes the band 0.56 eV wide at half its height in the cold, and 0.66 eV at 300 K. The two states' parabolas cross 2.5 eV up, which is the classical barrier to capture without light. Any error in HSE06's gap passes into these energies. This capture is at the level (−1/−2), 4.70 eV above the valence-band top and 1.28 eV below the conduction-band bottom. That isn't among the levels above, since the state at a charge of −1 misses being stable by 0.20 eV where it comes nearest. In that state, with two unpaired electrons and 80% of the atoms' spin on six La, it has 5 O at 1.95 to 2.13 Å, where La had 8 O at 2.33 to 2.64 Å (of which 3 O are now 3.30 to 3.66 Å away), and lies 0.8 Å off the site. Stiff modes rule the phonons' mean energy, and far softer ones may rule the atoms' motion, so that Huang–Rhys factor can't be trusted. The hole is taken from its band's edge, though by this method it first traps itself in this crystal, by 0.57 eV, which would lower the zero-phonon line by as much. In our tests in GaN, this method's emission peaks were 0.15 to 0.9 eV too low.", "Where Hf has a partly filled d or f shell, its levels are less sure, since r²SCAN misplaces such a shell. Much of the conduction-band bottom lies on La, whose 4f levels r²SCAN misplaces, so the defect's levels are less sure than usual.", "O₂ is taken as no richer than at 1000 K and 1 bar, and all else is at 0 K. With the Fermi level less than 3.44 eV above the valence-band top, or less than 0.48 eV below the conduction-band bottom, its energy is below zero, so it would form until it had pushed the Fermi level back.", "By this method, the last electron at a charge of −3 is bound hardly more deeply, if at all, than one that traps itself in the perfect crystal, which gains perhaps 0.65 eV with its self-interaction avoided. So it may belong or pass to the host, and that charge may not be stable. Each charge's spin was chosen in PBEsol, at a k-point that splits degenerate levels, so a higher one may be the true one. Places off the site weren't searched at a charge of +1, and so small an ion may lie lower at one. Only the nearest neighbours are listed, so longer bonds may be left out. HSE06 often makes so wide a gap too narrow, by a few tenths of an eV or, in the widest, by over 2 eV, so levels may lie further from one edge or both than is given, and one just inside the true gap may be missed. The edges' error also passes into the formation energies of charged states, and of those with a shallow or localised carrier.", "The remaining notes are on the crystal's structure and ground state.", "Learned potentials relaxed some other structures of this formula and put them higher, and DFT didn't calculate them, so one may still be lower."]}, "run_times": {"this_property": ["Our DFT code, HSE06 single point with band energies (22 atoms, 16 k-points, bands at 1 k-point): 55 s on 16 vCPUs (AMD EPYC).", "Our DFT code, r²SCAN single point with band energies (22 atoms, 4×4×4 k-mesh, bands at 4 k-points): 9 s on 4 vCPUs (AMD EPYC).", "Our DFT code, r²SCAN DFPT Γ-point phonons, permittivity and Born charges with their ground state (22 atoms, 3×3×3 k-mesh, further k-points of its own for the field's response): 45 s on 16 vCPUs (AMD EPYC).", "pydefect, finite-size charge corrections, 26 runs: 2 to 4 s each on 4 vCPUs, summing to 67 s.", "Our DFT code, r²SCAN single point, 6 runs (88 atoms, 1 k-point): from 38 s (charged cell) to 3.7 min (spin-polarised, charged cell) on 4 vCPUs (Intel Xeon), summing to 11 min.", "Its runs, timed or not, include those on the perfect crystal, and any on an element, but not those behind its hull of competing phases."]}}